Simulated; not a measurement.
{"material": "amorphous SiO₂/largely crystalline HfO₂ with an oxide layer of Hg", "family": "dipole layers between amorphous silica and largely crystalline hafnia", "design": {"dopant": "Hg", "codopant": null, "share": 50}, "added_cations_1e14_per_cm2": {"Hg": 7.26}, "method": "Learned potentials made this structure. NEP89 quenched the two films, and PET-MAD relaxed them, and then, with every mass set to 25 u, melted the middle of the stack at 5000 K, held it at 3200 K for 4.5 ps, cooled it to 1400 K in 9 ps and then to 100 K, and relaxed it. r²SCAN at 500 eV (PAW, Γ point, dipole correction) then relaxed it for up to 12 steps, towards 0.12 eV/Å. Atoms tagged 0 stayed where the potentials put them, and those tagged 2 moved as one body. The undoped stacks' and crystalline oxides' values were calculated beforehand in the DFT code, with the same PAW files. A threshold shift is the vacuum step of a blank, which is the same stack with a layer of HfO₂, less this stack's.", "check_against_measurements": "This method missed its check: for six elements, differences between mean shifts were 0.32 V off, where 0.25 was allowed and predicting no change gives 0.44. That supports a large change's direction, and not its size. The other quantities are unchecked. No measured shift was compared for Hg.", "limits": "There is no silicon channel, gate metal or fixed charge, and the layer was put at the interface by hand. The potentials have no explicit long-range electrostatics. PET-MAD's energies favour large dipoles more than r²SCAN's do, so it probably exaggerates differences between layers. The slab's free faces can set its gap. The melt's height is fixed by an assumed volume for each oxide, which the added thickness mostly repeats.", "note": "This is one small glass. Its step scatters from glass to glass by 0.6 to 1.2 V, depending on the layer, so only the mean of many is a prediction. A state's shares are as the DFT code divides it among the atoms, and another division would give other shares.", "zero_of_the_shifts": "The blank only adds HfO₂ to HfO₂, which should shift nothing, yet its vacuum step lies 0.26 ± 0.05 V from that of the stack with no layer, for an unknown cause. So the zero of these shifts is unsure by about that much, and those from the blank were mostly more negative than the measured ones.", "r2SCAN": {"vacuum_step_hafnia_less_silica_eV": -1.14, "slab_gap_eV": 2.215, "highest_filled_state_shares": {"Si": 0.0, "O": 0.82, "Hf": 0.02, "Hg": 0.16}, "lowest_empty_state_shares": {"Si": 0.01, "O": 0.51, "Hf": 0.07, "Hg": 0.42}, "threshold_shift_V": -0.02, "largest_force_left_eV_per_angstrom": 0.102, "dopants": {"Hg": {"effective_coordination_number": 2.63, "oxygen_bond_angstrom": 2.151, "share_of_its_oxygens_on_Si": 0.25, "share_of_its_oxygens_on_Hf": 0.75}}, "Si_O_Si_bridges": 44, "oxygens_on_one_Si": 8, "O_O_bonds": 1}, "structure_from_the_learned_potentials": {"cell_angstrom": [10.5, 10.5, 29.0], "elements": "Si Si O O Si O Si O Si Si O O O O O O Si O O Si O O Si O O O O O Si O O O O Si O O Si Si O O Si O Si Si O O Si Si O O O O O O Si O O O O O O O Si O O Si O Si Si O O Si O O O O O O Hf O Hf O O O Hf O O O O O O O Hf O O Hf O O O Hf O Hf Hf Hf Hf O Hf O Hf Hf O Hf O O O O O Hf O O Hf Hf O O Hf Hf O O O O O O O O O Hf Hf O O O Hf O Hf Hf O Hg O O Hg Hg O Hg Hg O O Hg Hg O O Hg", "tags": "0101000011100001110111100100111111100110000111000101011000111001111011102221111221112111112212221111212212212112212121122121211112111222112111121111111111111111", "positions_angstrom": [[4.026, 0.804, 6.006], [9.075, 4.073, 10.684], [7.85, 9.579, 5.16], [7.82, 6.668, 9.597], [6.425, 9.243, 5.917], [7.815, 1.216, 8.373], [9.622, 6.257, 5.835], [5.628, 2.714, 8.653], [5.074, 7.924, 10.796], [2.85, 2.412, 10.568], [1.717, 5.717, 11.892], [0.784, 2.546, 5.315], [5.471, 4.987, 5.366], [0.204, 5.222, 5.134], [9.85, 6.064, 7.453], [5.469, 7.755, 9.227], [6.941, 2.102, 9.424], [1.968, 9.809, 9.284], [6.724, 6.075, 7.427], [6.38, 6.455, 8.907], [10.128, 4.576, 9.562], [3.589, 3.785, 10.094], [0.513, 2.722, 12.708], [9.876, 7.841, 5.488], [8.093, 5.905, 5.325], [5.083, 9.464, 11.271], [2.8, 4.302, 5.254], [1.184, 4.244, 7.327], [7.816, 6.75, 11.206], [6.498, 1.186, 10.686], [1.691, 6.061, 9.141], [2.061, 1.908, 9.251], [10.051, 6.169, 18.001], [4.712, 4.023, 8.944], [5.607, 5.2, 9.574], [3.598, 0.368, 7.539], [8.024, 10.09, 8.283], [2.076, 6.672, 10.614], [5.362, 0.87, 13.123], [4.524, 2.376, 5.85], [1.084, 0.961, 5.618], [5.212, 10.276, 5.533], [9.383, 9.387, 5.729], [8.884, 9.517, 11.229], [9.781, 3.052, 11.706], [3.972, 1.343, 10.948], [1.238, 4.073, 5.715], [2.177, 0.593, 8.328], [4.113, 4.438, 7.506], [4.043, 9.849, 15.321], [6.049, 7.687, 5.519], [3.61, 7.197, 10.903], [2.629, 0.649, 5.137], [8.047, 9.557, 9.828], [8.336, 9.913, 14.179], [6.734, 9.429, 7.519], [9.28, 9.691, 7.334], [1.032, 0.646, 7.206], [0.328, 1.308, 13.477], [1.874, 2.716, 11.802], [1.05, 7.901, 10.801], [10.432, 10.447, 5.036], [4.257, 4.004, 5.949], [8.439, 10.286, 12.57], [7.844, 3.333, 9.956], [1.293, 9.497, 10.721], [10.31, 10.12, 10.799], [0.467, 5.274, 8.347], [5.259, 0.578, 11.55], [8.84, 7.918, 11.693], [2.193, 10.031, 11.9], [6.55, 6.152, 5.832], [5.493, 9.796, 23.152], [7.958, 8.377, 21.809], [2.943, 9.919, 23.265], [4.151, 2.707, 19.556], [9.336, 3.156, 18.309], [0.186, 1.205, 21.264], [2.676, 2.96, 18.0], [10.466, 9.947, 23.308], [9.794, 1.373, 22.955], [8.88, 0.684, 17.982], [0.213, 8.093, 21.203], [7.633, 7.644, 16.406], [9.561, 4.71, 22.822], [6.236, 10.44, 17.11], [6.266, 7.112, 11.649], [0.9, 9.99, 19.604], [9.111, 3.254, 15.972], [4.11, 6.748, 14.719], [3.054, 6.577, 23.193], [7.982, 4.525, 21.638], [7.86, 2.017, 16.909], [0.558, 3.036, 23.102], [8.427, 6.402, 23.283], [6.714, 9.981, 21.582], [8.092, 0.728, 15.128], [0.948, 6.48, 15.564], [5.408, 5.034, 21.01], [9.723, 7.597, 16.184], [5.522, 1.32, 21.346], [0.027, 4.577, 15.597], [4.198, 8.259, 22.703], [1.887, 3.032, 21.576], [5.11, 0.995, 18.931], [2.71, 8.286, 21.289], [1.599, 9.982, 21.659], [9.573, 9.023, 14.738], [4.249, 1.073, 22.956], [0.372, 8.094, 18.956], [0.1, 5.016, 21.084], [9.62, 8.052, 22.86], [0.367, 6.462, 23.164], [7.996, 6.657, 20.086], [2.788, 4.824, 21.348], [1.417, 2.829, 19.563], [5.775, 1.763, 23.964], [5.515, 4.2, 19.058], [6.463, 2.419, 18.444], [8.645, 2.982, 23.664], [6.924, 6.351, 21.765], [8.939, 5.099, 19.326], [8.033, 0.892, 22.234], [6.608, 10.084, 19.622], [4.317, 4.96, 22.857], [7.124, 8.847, 18.016], [0.988, 8.554, 17.13], [5.483, 7.66, 18.229], [2.134, 6.979, 19.363], [3.474, 3.037, 23.026], [3.79, 1.405, 17.385], [9.107, 8.563, 18.16], [9.082, 2.906, 19.768], [5.546, 6.789, 23.14], [2.728, 1.168, 21.434], [1.681, 6.486, 21.595], [3.991, 7.979, 19.437], [3.795, 9.852, 19.156], [6.006, 4.315, 23.644], [1.1, 1.418, 17.416], [5.829, 0.329, 15.073], [6.122, 2.277, 15.67], [10.393, 1.348, 19.088], [6.835, 2.83, 22.724], [9.181, 6.06, 14.835], [3.376, 4.955, 13.1], [7.219, 4.863, 18.378], [6.844, 9.259, 14.311], [2.58, 9.992, 17.041], [2.994, 9.741, 13.648], [5.301, 8.128, 21.002], [5.952, 7.082, 15.401], [2.936, 6.125, 16.464], [1.657, 3.95, 16.575], [0.644, 3.906, 13.821], [0.509, 1.328, 15.474], [5.02, 3.558, 14.456], [8.491, 5.32, 11.633], [4.004, 4.665, 17.865], [0.03, 6.429, 13.16]]}, "structure_after_r2SCAN": {"cell_angstrom": [10.5, 10.5, 29.0], "elements": "Si Si O O Si O Si O Si Si O O O O O O Si O O Si O O Si O O O O O Si O O O O Si O O Si Si O O Si O Si Si O O Si Si O O O O O O Si O O O O O O O Si O O Si O Si Si O O Si O O O O O O Hf O Hf O O O Hf O O O O O O O Hf O O Hf O O O Hf O Hf Hf Hf Hf O Hf O Hf Hf O Hf O O O O O Hf O O Hf Hf O O Hf Hf O O O O O O O O O Hf Hf O O O Hf O Hf Hf O Hg O O Hg Hg O Hg Hg O O Hg Hg O O Hg", "tags": "0101000011100001110111100100111111100110000111000101011000111001111011102221111221112111112212221111212212212112212121122121211112111222112111121111111111111111", "positions_angstrom": [[4.026, 0.804, 6.006], [9.069, 4.086, 10.677], [7.85, 9.579, 5.16], [7.83, 6.665, 9.587], [6.425, 9.243, 5.917], [7.815, 1.216, 8.373], [9.622, 6.257, 5.835], [5.628, 2.714, 8.653], [5.092, 7.936, 10.767], [2.833, 2.403, 10.552], [1.811, 5.635, 11.767], [0.784, 2.546, 5.315], [5.471, 4.987, 5.366], [0.204, 5.222, 5.134], [9.85, 6.064, 7.453], [5.49, 7.765, 9.202], [6.942, 2.105, 9.424], [1.994, 9.792, 9.263], [6.724, 6.075, 7.427], [6.388, 6.454, 8.906], [10.138, 4.604, 9.574], [3.587, 3.771, 10.08], [0.51, 2.729, 12.705], [9.876, 7.841, 5.488], [8.093, 5.905, 5.325], [5.083, 9.469, 11.25], [2.8, 4.302, 5.254], [1.184, 4.244, 7.327], [7.832, 6.761, 11.198], [6.479, 1.205, 10.687], [1.716, 6.078, 9.067], [2.036, 1.91, 9.236], [9.978, 5.807, 17.568], [4.716, 4.02, 8.941], [5.6, 5.206, 9.572], [3.598, 0.368, 7.539], [8.024, 10.09, 8.283], [2.115, 6.659, 10.542], [5.296, 0.861, 13.112], [4.524, 2.376, 5.85], [1.084, 0.961, 5.618], [5.212, 10.276, 5.533], [9.383, 9.387, 5.729], [8.886, 9.508, 11.175], [9.789, 3.085, 11.696], [3.942, 1.312, 10.903], [1.238, 4.073, 5.715], [2.177, 0.593, 8.328], [4.113, 4.438, 7.506], [4.151, 9.512, 15.179], [6.049, 7.687, 5.519], [3.627, 7.218, 10.848], [2.629, 0.649, 5.137], [8.018, 9.535, 9.802], [8.309, 9.907, 14.04], [6.734, 9.429, 7.519], [9.28, 9.691, 7.334], [1.032, 0.646, 7.206], [0.254, 1.274, 13.359], [1.871, 2.704, 11.787], [1.068, 7.861, 10.768], [10.432, 10.447, 5.036], [4.257, 4.004, 5.949], [8.419, 10.342, 12.46], [7.852, 3.335, 9.936], [1.29, 9.458, 10.681], [10.308, 10.079, 10.704], [0.467, 5.274, 8.347], [5.234, 0.584, 11.532], [8.843, 7.931, 11.671], [2.14, 9.995, 11.894], [6.55, 6.152, 5.832], [5.463, 9.556, 22.913], [7.928, 8.137, 21.57], [2.913, 9.68, 23.026], [4.172, 2.438, 19.284], [9.483, 2.981, 18.124], [0.168, 0.977, 21.032], [2.745, 2.705, 17.766], [10.436, 9.707, 23.069], [9.764, 1.133, 22.716], [8.958, 0.55, 17.737], [0.172, 7.878, 20.969], [7.579, 7.49, 16.132], [9.531, 4.47, 22.583], [6.173, 10.065, 16.98], [6.274, 7.12, 11.622], [0.914, 9.776, 19.388], [9.19, 3.158, 15.788], [4.082, 6.718, 14.297], [3.024, 6.337, 22.954], [7.952, 4.285, 21.399], [7.943, 1.99, 16.764], [0.528, 2.796, 22.863], [8.397, 6.162, 23.044], [6.684, 9.741, 21.343], [8.037, 0.668, 15.039], [1.03, 6.466, 15.372], [5.395, 4.754, 20.776], [9.7, 7.546, 15.922], [5.492, 1.081, 21.107], [0.044, 4.585, 15.696], [4.167, 8.019, 22.464], [1.857, 2.792, 21.337], [5.15, 0.686, 18.652], [2.68, 8.046, 21.05], [1.569, 9.743, 21.42], [9.549, 9.009, 14.561], [4.219, 0.833, 22.717], [0.366, 7.952, 18.732], [0.033, 4.847, 20.822], [9.59, 7.812, 22.621], [0.337, 6.222, 22.925], [7.795, 6.404, 19.719], [2.758, 4.584, 21.109], [1.462, 2.615, 19.34], [5.745, 1.523, 23.725], [5.554, 3.906, 18.822], [6.531, 2.102, 18.361], [8.615, 2.742, 23.425], [6.893, 6.111, 21.526], [8.901, 4.876, 19.038], [8.003, 0.652, 21.995], [6.592, 9.766, 19.4], [4.287, 4.72, 22.618], [7.042, 8.41, 17.865], [0.88, 8.502, 16.934], [5.386, 7.25, 18.01], [2.042, 6.75, 19.13], [3.444, 2.797, 22.787], [3.88, 1.157, 17.065], [9.054, 8.255, 17.988], [9.145, 2.738, 19.566], [5.516, 6.549, 22.9], [2.697, 0.928, 21.195], [1.651, 6.247, 21.356], [3.925, 7.694, 19.206], [3.779, 9.559, 18.89], [5.976, 4.076, 23.405], [1.202, 1.212, 17.226], [5.815, 0.226, 15.047], [6.141, 2.183, 15.648], [10.446, 1.151, 18.862], [6.805, 2.59, 22.485], [9.255, 5.993, 14.638], [3.525, 4.822, 12.904], [7.282, 4.444, 18.001], [6.828, 9.227, 14.136], [2.612, 9.72, 16.748], [3.069, 9.47, 13.519], [5.25, 7.861, 20.764], [5.915, 7.055, 15.029], [3.102, 5.843, 16.077], [1.732, 3.854, 16.47], [0.7, 3.857, 13.847], [0.588, 1.215, 15.308], [5.132, 3.407, 14.301], [8.459, 5.315, 11.617], [4.104, 4.386, 17.584], [0.222, 6.22, 13.088]]}, "run_times": ["melt and quench of 2 cells with the learned potential PET-MAD, 64 runs (160 atoms): 2,447 to 7,797 s each on 4 vCPUs (AMD EPYC, Intel Xeon).", "r²SCAN relaxation, 121 runs (160 atoms): 114 to 1,939 s each on 16 vCPUs (AMD EPYC, Intel Xeon).", "HSE06 single point, 3 runs (160 atoms): 553 to 1,151 s each on 16 vCPUs (AMD EPYC, Intel Xeon)."]}